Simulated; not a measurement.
{"about": "The threshold displacement energy is the least kinetic energy that one atom of a crystal has to be given for a defect to be left behind. It decides which ions and electrons damage the crystal in plasma etching, ion implantation and electron microscopy, and it depends strongly on the direction of the kick.", "case": "Al, bonded to 6 O, in Al2O3 (corundum structure), kicked in one direction (about 3° off the line of one of its bonds, towards that neighbour, 3° from pointing at a bonded neighbour)", "series": ["Displacing Al, bonded to 6 O, in Al2O3 (corundum structure), as the kick's direction (indexed in hexagonal axes) changes", "Displacing an atom A, bonded to 6 X, in crystals A2X3 of the corundum structure, with the kick's direction fixed (about 3° off the line of one of its bonds, towards that neighbour, 3° from pointing at a bonded neighbour), as the crystal changes"], "method": "Born–Oppenheimer molecular dynamics in r²SCAN, in VASP (plane waves to 400 eV, the PAW files Al_GW, O_GW_new, the Γ point alone, no spin, and Gaussian smearing of 0.1 eV), in a cell of 190 atoms at the lattice constants of r²SCAN. One atom of the relaxed crystal is given the kick, and our own velocity Verlet integrator moves the atoms on VASP's forces. Friction on the half of the atoms that lie farthest from the kick stands in for the rest of the crystal. A trajectory ends once every atom is back on a site of its own element, though not necessarily its first one, or once the damage has stopped changing. What is left is then relaxed, and counts as damage if an atom is still out of place and the cell lies over 0.5 eV above the perfect one. The kick is raised in strides of 20%, or more while no atom gets far, and the first stride that leaves damage is halved. Where an atom first went over 1.8 bonds and came back, at under two thirds of the threshold, the kicks 9.5% on either side are tried too.", "limits": "The nuclei are classical and start at rest, with no thermal or zero-point motion, which would blur the threshold. The electrons stay in their lowest state without spin, so excited states and doping play no part. The cell as a whole is neutral, though a vacancy and an interstitial in it can take opposite charges. Damage counts as lasting if it's still there at the end, however small the barrier to its healing, so much of it may not survive at room temperature. A stronger kick doesn't always leave more damage, and a narrow window of damage can be missed between the kicks that were tried, or below them.", "tests_of_the_method": "The cell's size, the friction and the rules for ending a trajectory were tested without DFT, on 180 thresholds in eight classical models of Si, diamond, SiC, GaN, CdTe, quartz and MgO, against longer runs in cells of about 4,000 atoms with no friction, and with the damage relaxed in both. Of the thresholds for any damage, 60% were the same and 86% within 20%, but 8% differed by over a factor of 1.5, and those for a vacancy and an interstitial did about as well. In the same models a search in steps of 9.5% found a lower window of damage in a tenth of the cases, a median 30% lower. The PAW files' errors at short range are from two free atoms' energy in r²SCAN, in VASP at 400 eV, less that with all electrons, in PySCF. Of 24 relaxed vacancy–interstitial pairs that were drawn at random (in Al2O3, AlN, GaAs, Ge, MgO, Si3N4, SiC, SiGe, SiO2), and run for 0.5 ps at about 250 K, 24 lasted. ", "lab_check": "In oxides this method missed its check against measurements. It sets r²SCAN's least threshold for a vacancy and an interstitial, over 10 to 16 directions, against one study's least threshold for each atom, as measured by irradiation with electrons: Al in Al2O3, 16.4 against 18 eV (−9%, Radiation Effects 74, 181 (1983)); O in Al2O3, 21.6 against 76 eV (−72%, Radiation Effects 74, 181 (1983)); O in MgO, 19.7 against 49 eV (−60%, J. Chem. Phys. 90, 807 (1989)). Other measurements for O in Al2O3 run from 40 to 90 eV. The median error is 60%, against a pass mark of 25%. Of the 3 pairs whose measured values differ by a factor of 1.5 or more, 3 are in the right order, against a mark of 80%, and the error in their log ratios is 81% of those ratios' size, against a mark of 50%. That is 3 of the 6 atoms that were planned, and the rest were left out for their cost and their little use in chips. Our damage may be among any element and has to last only a picosecond or less, whereas a measurement is put down to one element, and sees only defects that last far longer. The cause of the miss isn't known. These lowest pairs were each run for 0.5 ps at about 280 K and at 890 K. That of O in Al2O3 healed in one of its two runs, but the next lowest, at 23.7 eV, lasted, as did the other two.", "crystal_in_r²SCAN": {"name": "Al2O3 (corundum structure)", "axes_in_which_directions_are_indexed_Å": {"a": [4.753, 0.0, 0.0], "b": [-2.376, 4.116, 0.0], "c": [0.0, 0.0, 12.973]}, "volume_per_atom_Å³": 8.46, "masses_Da": {"Al": 26.98, "O": 16.0}, "shortest_distance_between_the_supercell's_images_Å": 12.7, "the_struck_atom's_bonds_Å": {"O": [1.85, 1.85, 1.85, 1.97, 1.97, 1.97]}, "the_struck_atom's_Bader_charge": 2.52, "mean_Bader_charges": {"Al": 2.52, "O": -1.68}}, "direction": {"name": "about 3° off the line of one of its bonds, towards that neighbour, 3° from pointing at a bonded neighbour", "unit_vector": [0.37, -0.83, -0.417], "atoms_near_its_line": [{"element": "O", "ahead_Å": 1.85, "aside_Å": 0.1}, {"element": "Al", "ahead_Å": 2.72, "aside_Å": 1.72}, {"element": "Al", "ahead_Å": 3.18, "aside_Å": 1.45}, {"element": "O", "ahead_Å": 3.95, "aside_Å": 1.31}, {"element": "O", "ahead_Å": 4.05, "aside_Å": 1.51}]}, "threshold_displacement_energy_in_r²SCAN": {"for_any_lasting_damage": {"eV": 37.4, "between_eV": [35.7, 39.1]}, "for_a_vacancy_and_an_interstitial": {"eV": 37.4, "between_eV": [35.7, 39.1]}, "about": "Each is the middle of the two kicks that it lies between. The second needs an empty site: one that is left over when as many sites as possible are each given an atom of their own, within 0.8 of their shortest bond, or 0.65 for an atom of another element that has a nearer site. The second is usually sought up to three times the first, or 153 eV. The first also counts switched bonds and swapped atoms, if they cost over 0.5 eV. Either counts damage among any of the crystal's elements, and not only the struck one."}, "kicks_tried_in_r²SCAN": [{"kick_eV": 11.9, "outcome": "no damage: the crystal healed", "farthest_move_of_the_struck_atom_Å": 0.74, "most_kinetic_energy_of_another_atom_eV": 5.9, "fs": 56, "steps": 27, "drift_in_energy_as_percent_of_the_kick": 1.0}, {"kick_eV": 17.2, "outcome": "no damage: the crystal healed", "farthest_move_of_the_struck_atom_Å": 0.84, "most_kinetic_energy_of_another_atom_eV": 9.4, "fs": 48, "steps": 28, "drift_in_energy_as_percent_of_the_kick": 0.5}, {"kick_eV": 20.6, "outcome": "no damage: the crystal healed", "farthest_move_of_the_struck_atom_Å": 0.9, "most_kinetic_energy_of_another_atom_eV": 11.8, "fs": 71, "steps": 38, "drift_in_energy_as_percent_of_the_kick": 1.1}, {"kick_eV": 24.8, "outcome": "no damage: the crystal healed", "farthest_move_of_the_struck_atom_Å": 0.96, "most_kinetic_energy_of_another_atom_eV": 14.8, "fs": 78, "steps": 42, "drift_in_energy_as_percent_of_the_kick": 0.8}, {"kick_eV": 29.7, "outcome": "no damage: the crystal healed", "farthest_move_of_the_struck_atom_Å": 1.02, "most_kinetic_energy_of_another_atom_eV": 18.4, "fs": 95, "steps": 51, "drift_in_energy_as_percent_of_the_kick": 0.4}, {"kick_eV": 35.7, "outcome": "no damage: the crystal healed", "farthest_move_of_the_struck_atom_Å": 1.09, "most_kinetic_energy_of_another_atom_eV": 23.0, "fs": 247, "steps": 113, "drift_in_energy_as_percent_of_the_kick": 1.3}, {"kick_eV": 39.1, "outcome": "damage (empty sites: 1 O; atoms between sites or sharing one: 2 O)", "farthest_move_of_the_struck_atom_Å": 1.13, "most_kinetic_energy_of_another_atom_eV": 25.6, "stored_energy_eV": 11.47, "fs": 265, "steps": 114, "drift_in_energy_as_percent_of_the_kick": 0.9}, {"kick_eV": 42.8, "outcome": "damage (empty sites: 1 O; atoms between sites or sharing one: 2 O)", "farthest_move_of_the_struck_atom_Å": 1.16, "most_kinetic_energy_of_another_atom_eV": 28.4, "stored_energy_eV": 11.45, "fs": 374, "steps": 153, "drift_in_energy_as_percent_of_the_kick": -0.1}], "course_of_the_weakest_damaging_kick_in_r²SCAN": {"kick_eV": 39.1, "columns": ["fs", "the struck atom's distance from its site, Å", "its kinetic energy, eV", "the cell's potential energy, eV"], "rows": [[3.37, 0.55, 32.14, 6.57], [4.73, 0.74, 21.75, 14.62], [7.75, 0.99, 2.92, 12.87], [11.0, 1.08, 0.46, 14.16], [15.86, 1.13, 0.0, 20.86], [24.1, 1.05, 0.47, 20.21], [35.59, 0.78, 1.01, 27.45], [55.88, 0.22, 1.09, 27.63], [82.46, 0.25, 0.09, 22.93], [123.1, 0.05, 0.02, 23.37], [182.82, 0.14, 0.04, 20.73]], "highest_potential_energy": {"eV": 28.08, "as_percent_of_the_kick": 72, "fs": 34.2, "the_struck_atom's_distance_from_its_site_Å": 0.81}, "most_kinetic_energy_of_another_atom": {"element": "O", "eV": 25.64, "fs": 9.1}, "closest_approaches_Å": {"Al–Al": 2.15, "Al–O": 1.14, "O–O": 1.32}, "error_of_the_PAW_files_for_two_free_atoms_that_close_as_percent_of_the_kick": {"Al–O": -0.4, "O–O": 0.1}}, "what_it_leaves_in_r²SCAN": {"kick_eV": 39.1, "the_struck_atom_ends": "on its own site, 0.1 Å from its start", "empty_sites": [{"element": "O", "from_the_struck_atom's_site_Å": 1.85}], "atoms_out_of_place": 2, "those_atoms": [{"atom": "another O (number 9)", "moved_Å": 4.36, "nearest_site": "O", "from_that_site_Å": 0.73, "from_the_nearest_empty_site_or_its_periodic_image_Å": 4.36, "shares_that_site_with_number": 186, "neighbours_Å": [["O", 1.45], ["Al", 1.84], ["Al", 1.92], ["Al", 2.24]]}, {"atom": "another O (number 186)", "moved_Å": 0.74, "nearest_site": "O", "from_that_site_Å": 0.74, "from_the_nearest_empty_site_or_its_periodic_image_Å": 5.15, "shares_that_site_with_number": 9, "neighbours_Å": [["O", 1.45], ["Al", 1.85], ["Al", 1.91], ["Al", 2.26]]}], "atoms_that_took_a_like_atom's_site": 0, "stored_energy_eV": 11.47, "stored_as_percent_of_the_kick": 29}, "energies_by_method": {"about": "Single points in VASP, without spin, on the r²SCAN structures from the kick of 39.1 eV, each less the perfect cell's energy in the same method. They show how far the methods agree on the energies behind the threshold, and aren't thresholds themselves.", "potential_energy_of_its_highest_frame": {"r²SCAN": {"eV": 28.08}, "PBEsol": {"eV": 26.31, "percent_over_r²SCAN": -6.3}, "RPBE": {"eV": 27.1, "percent_over_r²SCAN": -3.5}, "HSE06": {"eV": 28.25, "percent_over_r²SCAN": 0.6}, "with_other_settings": {"r²SCAN on four k-points": {"eV": 28.11, "percent_over_r²SCAN": 0.1}}, "the_methods_agree_on_its_sign": true}, "energy_stored_in_the_relaxed_damage": {"r²SCAN": {"eV": 11.47}, "PBEsol": {"eV": 10.62, "percent_over_r²SCAN": -7.4}, "RPBE": {"eV": 10.92, "percent_over_r²SCAN": -4.7}, "HSE06": {"eV": 11.25, "percent_over_r²SCAN": -1.9}, "with_other_settings": {"r²SCAN on four k-points": {"eV": 11.49, "percent_over_r²SCAN": 0.2}}, "the_methods_agree_on_its_sign": true}, "spin": "In r²SCAN, a start from parallel moments on the atoms around the damage finds no lower state with spin."}, "projectiles_from_r²SCAN's_threshold_for_any_damage": {"about": "The least energy with which each could hand a free atom of this element 37.4 eV, in one head-on collision. These aren't a real ion's thresholds: it loses energy on its way in and pushes on several atoms at once, but in a compound can hand on more by way of another element's atom.", "ions_eV": {"H": 269.0, "He": 83.1, "B": 45.8, "F": 38.6, "Ar": 38.9, "As": 48.0, "Xe": 66.1}, "electron_keV": 344.0}, "further_tests": ["In one r²SCAN trajectory at about 260 K, the relaxed damage from the kick of 39.1 eV was still there after 0.5 ps."], "structures": {"about": "Lengths are in Å, positions are Cartesian, and atoms are counted from 0.", "primitive_cell": {"symbols": ["Al", "Al", "Al", "Al", "O", "O", "O", "O", "O", "O"], "cell": [[2.3763, 1.3719, 4.3244], [-2.3763, 1.3719, 4.3244], [0.0, -2.7439, 4.3244]], "positions": [[0.0, 0.0, 8.4078], [0.0, 0.0, 4.5653], [0.0, 0.0, 11.0518], [0.0, 0.0, 1.9213], [-0.9205, -1.3719, 5.4054], [0.9205, 1.3719, 7.5676], [1.6484, -0.1112, 5.4054], [-1.6484, 0.1112, 7.5676], [-0.7279, 1.4831, 5.4054], [0.7279, -1.4831, 7.5676]]}, "struck_atom_of_the_primitive_cell": 0, "supercell_in_primitive_vectors": [[2, -3, 0], [-3, 0, 2], [0, 2, -3]], "struck_atom_of_the_supercell": {"number": 0, "starts_at": [-4.752, -2.744, -0.24]}, "supercell_after_the_kick_of_39.1_eV": {"symbols": ["Al", "Al", "Al", "Al", "O", "O", "O", "O", "O", "O", "Al", "Al", "Al", "Al", "O", "O", "O", "O", "O", "O", "Al", "Al", "Al", "Al", "O", "O", "O", "O", "O", "O", "Al", "Al", "Al", "Al", "O", "O", "O", "O", "O", "O", "Al", "Al", "Al", "Al", "O", "O", "O", "O", "O", "O", "Al", "Al", "Al", "Al", "O", "O", "O", "O", "O", "O", "Al", "Al", "Al", "Al", "O", "O", "O", "O", "O", "O", "Al", "Al", "Al", "Al", "O", "O", "O", "O", "O", "O", "Al", "Al", "Al", "Al", "O", "O", "O", "O", "O", "O", "Al", "Al", "Al", "Al", "O", "O", "O", "O", "O", "O", "Al", "Al", "Al", "Al", "O", "O", "O", "O", "O", "O", "Al", "Al", "Al", "Al", "O", "O", "O", "O", "O", "O", "Al", "Al", "Al", "Al", "O", "O", "O", "O", "O", "O", "Al", "Al", "Al", "Al", "O", "O", "O", "O", "O", "O", "Al", "Al", "Al", "Al", "O", "O", "O", "O", "O", "O", "Al", "Al", "Al", "Al", "O", "O", "O", "O", "O", "O", "Al", "Al", "Al", "Al", "O", "O", "O", "O", "O", "O", "Al", "Al", "Al", "Al", "O", "O", "O", "O", "O", "O", "Al", "Al", "Al", "Al", "O", "O", "O", "O", "O", "O"], "cell": [[11.8813, -1.3719, -4.3244], [-7.1288, -9.6036, -4.3244], [-4.7525, 10.9755, -4.3244]], "positions": [[-4.7, -2.82, -0.29], [-4.76, -2.75, -4.09], [-4.75, -2.74, 2.39], [-4.75, -2.74, -6.73], [-5.67, -4.12, -3.24], [-3.83, -1.37, -1.08], [-3.12, -2.84, -3.24], [-6.38, -2.64, -1.09], [-5.48, -1.27, -3.24], [-1.26, -7.14, -2.77], [-4.75, -5.48, 4.08], [-4.75, -5.5, 0.25], [-4.76, -5.48, 6.72], [-4.77, -5.5, -2.41], [-5.67, -6.87, 1.08], [-3.84, -4.11, 3.24], [-3.11, -5.6, 1.09], [-6.4, -5.38, 3.24], [-5.47, -4.02, 1.07], [-4.03, -6.97, 3.25], [-7.13, 1.37, -0.23], [-7.14, 1.36, -4.06], [-7.12, 1.38, 2.41], [-7.14, 1.36, -6.72], [-8.05, -0.01, -3.23], [-6.21, 2.74, -1.07], [-5.48, 1.25, -3.23], [-8.78, 1.48, -1.07], [-7.87, 2.85, -3.22], [-6.39, -0.11, -1.07], [2.37, -6.85, -0.25], [2.4, -6.85, -4.09], [2.37, -6.86, 2.39], [2.39, -6.85, -6.75], [1.46, -8.24, -3.25], [3.31, -5.48, -1.08], [4.04, -6.97, -3.25], [0.71, -6.74, -1.11], [1.73, -5.33, -3.23], [3.1, -8.34, -1.09], [0.0, -2.73, -0.24], [0.0, -2.74, -4.08], [0.0, -2.74, 2.4], [0.0, -2.74, -6.72], [-0.93, -4.08, -3.22], [0.92, -1.37, -1.09], [1.66, -2.84, -3.25], [-1.65, -2.62, -1.08], [-0.73, -1.26, -3.25], [0.76, -4.2, -1.08], [0.01, -5.48, 4.08], [-0.02, -5.48, 0.25], [-0.01, -5.49, 6.72], [0.06, -5.38, -2.38], [-0.92, -6.86, 1.09], [0.92, -4.12, 3.24], [1.64, -5.6, 1.07], [-1.65, -5.38, 3.24], [-0.72, -4.0, 1.1], [0.73, -6.97, 3.24], [-2.38, 1.37, -0.25], [-2.38, 1.37, -4.08], [-2.36, 1.37, 2.39], [-2.37, 1.37, -6.73], [-3.29, 0.0, -3.24], [-1.46, 2.74, -1.09], [-0.73, 1.27, -3.25], [-4.02, 1.48, -1.08], [-3.12, 2.85, -3.26], [-1.65, -0.11, -1.08], [-2.38, -1.37, 4.09], [-2.38, -1.37, 0.24], [-2.38, -1.37, 6.73], [-2.37, -1.37, -2.4], [-3.28, -2.75, 1.08], [-1.46, 0.0, 3.24], [-0.73, -1.48, 1.08], [-4.02, -1.26, 3.24], [-3.1, 0.11, 1.08], [-1.65, -2.85, 3.25], [-4.69, 2.74, 4.02], [-4.75, 2.74, 0.24], [-4.78, 2.69, 6.79], [-4.76, 2.74, -2.4], [-5.66, 1.38, 1.09], [-3.76, 4.1, 3.15], [-3.09, 2.63, 1.06], [-6.4, 2.87, 3.28], [-5.48, 4.22, 1.08], [-4.01, 1.25, 3.23], [4.76, -2.74, -0.24], [4.79, -2.74, -4.08], [4.75, -2.75, 2.4], [4.75, -2.75, -6.72], [3.88, -4.1, -3.24], [5.68, -1.36, -1.07], [6.42, -2.86, -3.24], [3.12, -2.63, -1.08], [4.04, -1.26, -3.24], [5.49, -4.23, -1.08], [2.33, 1.34, -0.24], [2.38, 1.38, -4.08], [2.36, 1.36, 2.4], [2.37, 1.37, -6.72], [1.46, 0.01, -3.24], [3.26, 2.73, -1.08], [4.03, 1.27, -3.23], [0.71, 1.48, -1.09], [1.64, 2.85, -3.25], [3.1, -0.11, -1.09], [2.37, -1.38, 4.09], [2.38, -1.38, 0.24], [2.38, -1.38, 6.73], [2.38, -1.36, -2.41], [1.46, -2.74, 1.08], [3.27, -0.01, 3.25], [4.02, -1.49, 1.08], [0.72, -1.27, 3.25], [1.62, 0.09, 1.07], [3.1, -2.86, 3.25], [-0.01, 5.49, -0.25], [0.0, 5.49, -4.09], [0.01, 5.5, 2.4], [0.01, 5.49, -6.73], [-0.93, 4.12, -3.25], [0.91, 6.86, -1.08], [1.64, 5.38, -3.24], [-1.65, 5.6, -1.09], [-0.73, 6.97, -3.24], [0.72, 4.01, -1.08], [0.01, 2.74, 4.09], [-0.01, 2.74, 0.23], [0.0, 2.74, 6.73], [-0.01, 2.74, -2.41], [-0.91, 1.37, 1.08], [0.94, 4.12, 3.24], [1.63, 2.63, 1.08], [-1.62, 2.85, 3.24], [-0.72, 4.23, 1.07], [0.73, 1.26, 3.25], [0.0, 0.0, 8.41], [0.0, 0.0, 4.57], [0.0, 0.0, 11.05], [-0.01, -0.01, 1.92], [-0.92, -1.37, 5.41], [0.92, 1.37, 7.57], [1.64, -0.11, 5.41], [-1.65, 0.11, 7.56], [-0.73, 1.48, 5.41], [0.73, -1.48, 7.57], [-2.35, 6.87, 4.09], [-2.37, 6.86, 0.23], [-2.33, 6.88, 6.72], [-2.38, 6.86, -2.41], [-3.29, 5.5, 1.06], [-1.45, 8.23, 3.24], [-0.73, 6.75, 1.08], [-4.02, 6.96, 3.25], [-3.11, 8.34, 1.08], [-1.62, 5.39, 3.24], [7.12, -1.39, 4.1], [7.13, -1.37, 0.24], [7.13, -1.38, 6.73], [7.14, -1.38, -2.41], [6.21, -2.74, 1.08], [8.05, -0.02, 3.26], [8.78, -1.48, 1.08], [5.48, -1.28, 3.25], [6.41, 0.12, 1.09], [7.86, -2.85, 3.24], [4.75, 5.5, -0.23], [4.75, 5.49, -4.08], [4.67, 5.5, 2.46], [4.76, 5.49, -6.72], [3.82, 4.12, -3.25], [5.67, 6.86, -1.08], [6.4, 5.38, -3.25], [3.1, 5.6, -1.08], [4.02, 6.97, -3.24], [5.42, 4.03, -1.13], [4.76, 2.75, 4.1], [4.62, 2.72, 0.21], [4.75, 2.74, 6.74], [4.75, 2.76, -2.41], [3.75, 1.32, 1.07], [5.66, 4.18, 3.31], [6.83, 3.0, 0.61], [3.12, 2.86, 3.24], [3.98, 4.24, 1.07], [5.45, 1.2, 3.34]]}}, "run_times": ["r²SCAN relaxation of the crystal's own cell in VASP (10 atoms): 78 s on 16 vCPUs (AMD EPYC).", "r²SCAN relaxation in VASP (190 atoms): 475 s on 32 vCPUs (AMD EPYC).", "a leg of a r²SCAN trajectory in VASP, 15 runs (190 atoms): 675 to 3,818 s each on 32 vCPUs (AMD EPYC, Intel Xeon).", "r²SCAN relaxation after a trajectory, in VASP, 2 runs (190 atoms): 633 to 692 s each on 32 vCPUs (Intel Xeon).", "single points in VASP (r²SCAN, PBEsol, RPBE), 3 runs (190 atoms): 118 to 352 s each on 32 vCPUs (AMD EPYC, Intel Xeon).", "single point in VASP (r²SCAN), 4 runs (190 atoms): 266 to 1,080 s each on 32 vCPUs (AMD EPYC, Intel Xeon).", "single points in VASP (r²SCAN, HSE06), 3 runs (190 atoms): 746 to 1,301 s each on 32 vCPUs (AMD EPYC).", "r²SCAN single point in VASP, with Bader's charges by critic2 (190 atoms): 174 s on 32 vCPUs (AMD EPYC)."]}